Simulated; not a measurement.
{"formula": "MgHgSeS", "space_group": "R3m", "property": "Raman spectrum", "method": {"name": "harmonic modes at Γ, from force constants by displacements in r²SCAN+rVV10, and Born charges and Raman tensors by perturbation theory in r²SCAN, with Placzek's formula for a powder's areas at 532 nm and 300 K, off resonance", "program": "The DFT code, with our own scripts for the modes, their symmetries and their areas", "known_error": "In our tests on 40 insulators, half of 110 measured Raman lines were met within 1.4%, and nine in ten within 7%; the line of largest area was the one that is measured strongest in 8 of 10 crystals (whose spectra we took from memory), and no efficiency was set against a measured one."}, "notes": ["Strongest means of largest area. Widths aren't calculated, and a narrow line may stand taller.", "Only a few kinds of bond are examined in naming a mode's motion, so it may also stretch others.", "Stability away from Γ wasn't calculated.", "The values leave out spin–orbit coupling.", "The remaining notes are on the crystal's structure and ground state.", "Without spin–orbit coupling, a narrow gap in r²SCAN+rVV10 of a compound of Sb, Te, Hg or Tl can be too wide as well as too narrow."], "caution": "Some of these results are doubtful; see the notes after them.", "values": {"lines_allowed_by_symmetry": 6, "strongest_line_cm-1": 251, "strongest_line_percent_of_area": 35, "strongest_line_efficiency_1e-9_per_cm_per_sr": 430, "total_efficiency_1e-9_per_cm_per_sr": 1200, "lines": [{"frequency_cm-1": 38, "symmetry": "E", "area_percent_of_strongest": null, "kinetic_energy_and_motion": "S 45%, Mg 35%, Hg 20%"}, {"frequency_cm-1": 129, "symmetry": "A1", "area_percent_of_strongest": 54, "kinetic_energy_and_motion": "Se 53%, Hg 37%"}, {"frequency_cm-1": 146, "symmetry": "E", "area_percent_of_strongest": 39, "kinetic_energy_and_motion": "Se 76%, Hg 21%"}, {"frequency_cm-1": 251, "symmetry": "A1", "area_percent_of_strongest": 100, "kinetic_energy_and_motion": "S 88%; stretches Hg–S"}, {"frequency_cm-1": 272, "symmetry": "A1", "area_percent_of_strongest": 78, "kinetic_energy_and_motion": "Mg 85%"}, {"frequency_cm-1": 318, "symmetry": "E", "area_percent_of_strongest": 10, "kinetic_energy_and_motion": "Mg 56%, S 44%; stretches Mg–S"}], "optical_modes_by_where_symmetry_allows_them": {"Raman and infrared": "3A1 + 3E"}, "mean_electronic_permittivity": 6.6}, "structure": {"cell": {"a": 4.172, "c": 20.421}, "sites": [["Mg", "3a", 0, 0, 0], ["Hg", "3a", 0, 0, 0.4888], ["Se", "3a", 0, 0, 0.8739], ["S", "3a", 0, 0, 0.3639]], "relaxed_in": "r²SCAN+rVV10", "starting_structure": "a calculated one from the Alexandria database"}, "ground_state": {"method": "r²SCAN+rVV10", "program": "dft", "energy_above_hull_meV_per_atom": 99, "magnetic_order": "none"}, "notes_on_the_results": {"notes": ["Its lines under 50 cm⁻¹ aren't counted among the strongest, in the shares or in the efficiencies. They lie close to the laser's own line, and their areas go nearly as the inverse square of an unsure frequency. As calculated, and in percent of the strongest line above 50 cm⁻¹, the area is 1876 at 38 cm⁻¹.", "The line at 272 cm⁻¹ is 78% as strong as the strongest, so the calculation's error could make them change places.", "In the vibration at 251 cm⁻¹, with the largest move of an atom taken as 0.1 Å, the first-order changes of length include +0.03 Å for Mg–S (2.49 Å long) and −0.11 Å for Hg–S (2.55 Å long).", "With a least direct gap of only 0.75 eV in r²SCAN+rVV10, the Raman strengths are rough, and in our test a gap of 1.2 eV gave ZnO the wrong strongest line. They grow fast as a gap narrows, so any error in the gap shows in them, and a laser of 2.33 eV that is near the real gap, or above it, gives other strengths, by resonance.", "Polar modes are given at their transverse frequencies, with only the Raman area that is scattered within about 15 cm⁻¹ of those. Their longitudinal and oblique waves scatter at other frequencies, up to 348 cm⁻¹, and are left out of the lines, the total and the shares."]}, "run_times": {"this_property": ["r²SCAN+rVV10 finite-difference Γ-point phonons with their ground state, 2 runs (4 atoms): 36 s (392 k-points) and 77 s (1,372 k-points) on 16 vCPUs (AMD EPYC).", "r²SCAN DFPT permittivity and Born charges with their ground state (4 atoms, 392 k-points, further k-points of its own for the field's response): 20 s on 16 vCPUs (AMD EPYC).", "r²SCAN DFPT Raman tensors and χ⁽²⁾ with their ground state (4 atoms, 6×6×6 k-mesh, 10×10×10 k-mesh for the density and further k-points of its own for the field's response): 2.7 min on 16 vCPUs (AMD EPYC).", "Together these used 78 vCPU-minutes."]}}